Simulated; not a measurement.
{"formula": "CsK3Ag2As2", "space_group": "Pm", "property": "band gap", "method": {"name": "HSE06, without phonons or spin–orbit coupling, but for the values that name the coupling", "program": "dft", "known_error": "In our tests on 80 compounds of Cu or Ag, HSE06 missed the measured gap by 0.35 eV on average, and was usually too narrow."}, "notes": ["Coordinates of k are in the reciprocal axes of the conventional cell."], "values": {"band_gap_eV": 1.65, "gap_type": "indirect, but nearly direct", "valence_top_at": "zone-boundary point k = (0.5, 0, −0.5)", "conduction_bottom_at": "Γ", "least_direct_gap_eV": 1.68, "least_direct_gap_at": "Γ", "band_gap_with_spin_orbit_eV": 1.63}, "structure": {"cell": {"a": 6.284, "b": 6.025, "c": 6.728, "beta": 104.44}, "sites": [["Cs", "1a", 0, 0, 0], ["K", "1a", 0.3531, 0, 0.6689], ["K", "1b", 0.0867, 0.5, 0.3624], ["K", "1b", 0.741, 0.5, 0.6952], ["Ag", "2c", 0.5499, 0.2521, 0.1866], ["As", "1a", 0.7855, 0, 0.4549], ["As", "1b", 0.3087, 0.5, 0.9179]], "relaxed_in": "r²SCAN+rVV10", "starting_structure": "a calculated one from the Open Quantum Materials Database"}, "ground_state": {"method": "r²SCAN+rVV10", "program": "dft", "energy_above_hull_meV_per_atom": 18, "band_gap_eV": 1.31, "magnetic_order": "none"}, "notes_on_the_results": {"notes": ["The gap with spin–orbit coupling is HSE06's, less the 0.02 eV that the coupling takes from the gap in r²SCAN on this structure."]}, "run_times": {"this_property": ["HSE06 single point with band energies (8 atoms, 72 k-points, bands at 6 k-points): 55 s on 16 vCPUs (Intel Xeon).", "r²SCAN single point, 2 runs (8 atoms): 9 s (36 k-points) and 24 s (150 k-points) on 4 vCPUs (Intel Xeon).", "r²SCAN single point with band energies (8 atoms, 36 k-points, bands at 113 k-points): 16 s on 16 vCPUs (Intel Xeon).", "r²SCAN single point with band energies (8 atoms, 36 k-points, bands at 37 k-points): 18 s on 4 vCPUs (Intel Xeon).", "r²SCAN+SOC single point with band energies (8 atoms, 36 k-points, with a search for the band edges over many further k-points): 21 s on 16 vCPUs (AMD EPYC).", "Together these used 28 vCPU-minutes.", "Of these, the runs added for a study of the band edges with spin–orbit coupling (methods run: r²SCAN, r²SCAN+SOC) used 13 vCPU-minutes.", "A calculation may also rest on runs that weren't added for it."]}}